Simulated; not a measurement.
{"formula": "LiAg2IrF8", "space_group": "P2/m", "property": "relaxed structure and formation energy", "method": {"name": "r²SCAN+rVV10", "program": "Our DFT code, and our DFT code for spin–orbit coupling, in r²SCAN's locally collinear form", "known_error": "On layered crystals in our tests, it missed measured formation enthalpies by 0.08 eV per atom and volumes by 1.9% on average; but in 131 F-rich crystals, r²SCAN+rVV10, mostly without a U, made every volume smaller than the measured one, by 6% on average. Its competing phases and elements may have used any of our builds. Put on one zero, their energies agreed within 0.13 meV per atom in nine of ten, but about one magnetic run in fifty ended in another state."}, "notes": ["The values with spin–orbit coupling rest on a further run, with no atom moved and the spins started along c. All the others leave it out. In our tests on six compounds, our DFT code and VASP differed by 0.01 eV per atom on average in the coupling's effect on the formation energy.", "The hull is built from a list of measured and predicted phases of these elements, in the same method. Most of those were relaxed by a learned potential and then loosely by DFT, which in a few left the potential's cell as it was.", "In our tests the cohesive energies of 22 transition metals missed by 0.4 eV per atom on average, and a compound carries its elements' errors in proportion.", "A label such as F1 counts that element's sites, in the structure's order.", "The formation energy is relative to bcc Li, fcc Ag, fcc Ir and F₂ molecules.", "Our list of phases has no other structure of this formula, so none was compared.", "Its gap is called direct or indirect in the zone of the magnetic cell, which is twice as large as the crystal's primitive cell and folds its bands.", "Without a U, the gap in r²SCAN+rVV10 of a compound with moments on an open d shell can be several times too narrow.", "The magnetic orders were compared without spin–orbit coupling, which is strong on Ir, and can change which is lowest.", "r²SCAN+rVV10 can choose the wrong magnetic order, or give one to a crystal that really has none."], "structure": {"cell": {"a": 4.77, "b": 6.889, "c": 5.052, "beta": 97.92}, "sites": [["Li", "1a", 0, 0, 0], ["Ag", "2l", 0.5, 0.2352, 0.5], ["Ir", "1b", 0, 0.5, 0], ["F", "2m", 0.32, 0, 0.2365], ["F", "2n", 0.3564, 0.5, 0.2473], ["F", "4o", 0.1207, 0.2933, 0.7869]], "relaxed_in": "r²SCAN+rVV10", "before_relaxation": {"source": "a calculated one from the Alexandria database", "space_group": "P2/m", "cell": {"a": 5.051, "b": 7.071, "c": 5.186, "beta": 97.72}, "sites": [["Li", "1a", 0, 0, 0], ["Ag", "2l", 0.5, 0.2352, 0.5], ["Ir", "1b", 0, 0.5, 0], ["F", "2m", 0.2863, 0, 0.2669], ["F", "2n", 0.3092, 0.5, 0.2765], ["F", "4o", 0.1578, 0.2964, 0.8184]]}}, "values": {"formation_energy_eV_per_atom": -1.757, "energy_above_hull_meV_per_atom": 53, "cohesive_energy_eV_per_atom": 3.64, "band_gap_eV": 0.22, "gap_is_direct": false, "least_direct_gap_eV": 0.25, "density_g_per_cm3": 5.72, "volume_Å3_per_atom": 13.7, "magnetic_order": "antiferromagnetic", "kind_of_order_is_decided_in_this_method": true, "net_moment_μB_per_formula_unit": 0.0, "formation_energy_with_spin_orbit_eV_per_atom": -1.776, "band_gap_with_spin_orbit_eV": 0.22, "dimensions_of_bonding": 3, "is_polar": false, "nearest_neighbours_Å": {"Li–F": 1.8, "Ir–F": 1.92, "Ag–F": 2.2}, "neighbours": {"Li": "6 F (2 at 1.80 and 4 at 2.40 Å, the nearest two 180° apart)", "Ag": "6 F (2 at 2.20, 2 at 2.28 and 2 at 2.50 Å) [AgF₆ octahedron, uneven bonds, angles 74 to 102°]", "Ir": "6 F (4 at 1.92 and 2 at 1.97 Å) [IrF₆ octahedron, angles 84 to 96°]", "F1": "1 Li at 1.80 Å and 2 Ag at 2.20 Å", "F2": "1 Ir at 1.97 Å and 2 Ag at 2.28 Å", "F3": "1 Ir at 1.92 Å, 1 Li at 2.40 Å and 1 Ag at 2.50 Å"}, "shortest_distances_of_other_pairs_Å": {"Ag–Ag": 3.24, "Li–Ir": 3.44, "Li–Ag": 3.61, "Ag–Ir": 3.71}, "lowest_mixture_of_other_formulas": [{"formula": "Li2IrF6", "space_group": "P4_2/mnm", "share_of_atoms": 0.375, "formation_energy_eV_per_atom": -2.416, "structure_is_by_analogy": true}, {"formula": "AgIrF6", "space_group": "R-3", "share_of_atoms": 0.333, "formation_energy_eV_per_atom": -1.61, "structure_is_from": "OQMD"}, {"formula": "Ag3F4", "space_group": "I-42d", "share_of_atoms": 0.292, "formation_energy_eV_per_atom": -1.259, "structure_is_by_analogy": true}], "energy_above_that_mixture_meV_per_atom": 53}, "notes_on_the_results": {"notes": ["DFT reaches this structure both by itself and after a learned potential has taken the relaxation's first steps. No distortion of lower symmetry was looked for, except any that an order of spins or orbitals brings, so the crystal may be unstable against one.", "Through its 6 F, Li shares edges with 2 Ir, and corners with 8 Ag. Through its 6 F, Ag shares edges with 2 Ag, and corners with 4 Li and 4 Ir. Through its 6 F, Ir shares edges with 2 Li, and corners with 8 Ag.", "Spin–orbit coupling changes the gap by at most a third, and on average narrows the direct gaps by under a third of the least one, so the bands are taken not to be inverted by it.", "Spin–orbit coupling takes its largest spin moment from 0.57 to 0.28 μB.", "The two runs' gaps are 0.22 eV with the coupling and 0.22 eV without it. With the coupling, single spins ended up to 60° from their starting order and axis, so its changes include that.", "With spin–orbit coupling, Ir's spin density can point many ways within each atom, and r²SCAN has no unique form for that. The run with it takes the locally collinear form, which follows the spin's direction at each point. The gap and Ir's spin can depend strongly on that choice, and on the code. The projected form, which is our DFT code's default and takes only the spin along one axis, tends to give narrower gaps, and the multicollinear form wider ones. None is known to be the most accurate. We haven't tested this form's energies or densities of states against another code."]}, "run_times": {"relaxation_and_ground_state": ["The learned potential PET-MAD, first guess at the structure, which DFT may not use (12 atoms): 16 s on 4 vCPUs (Intel Xeon).", "Our DFT code, r²SCAN+rVV10 single point, 11 runs (12 atoms): from 13 s (72 k-points, light settings) to 49 s (72 k-points, spin-polarised, light settings) on 4 vCPUs (Intel Xeon), summing to 4.5 min.", "Our DFT code, r²SCAN+rVV10 single point, 16 runs (spin-polarised): from 9 s (24 atoms, 42 k-points, light settings) to 24 s (12 atoms, 256 k-points) on 16 vCPUs (Intel Xeon), summing to 3.5 min.", "Our DFT code, r²SCAN+rVV10 relaxation, 5 runs (spin-polarised): from 15 s (12 atoms, 216 k-points, 2 steps) to 67 s (24 atoms, 120 k-points, 5 steps) on 16 vCPUs (Intel Xeon), summing to 2.8 min.", "Our DFT code, r²SCAN+rVV10 single point with band energies, 2 runs (24 atoms, 120 k-points, spin-polarised): 53 s (bands at 150 k-points) and 54 s (bands at 10 k-points) on 16 vCPUs (Intel Xeon).", "Our DFT code, r²SCAN+rVV10 single point with band energies (24 atoms, 48 k-points, bands at 13 k-points, spin-polarised): 17 s on 16 vCPUs (Intel Xeon).", "Our DFT code, r²SCAN+rVV10+SOC single point with band energies (24 atoms, 48 k-points, bands at 13 k-points, with a search for the band edges over many further k-points): 8.4 min on 16 vCPUs (Intel Xeon).", "Together these used 4.8 vCPU-hours."]}}